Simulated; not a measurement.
{"conductor": "Rh (fcc)", "grain_boundary": "asymmetric 44.4° boundary (1 -11 5)/(-1 -1 1) (Σ21)", "series": ["Asymmetric high-angle grain boundaries in Rh (fcc)", "The asymmetric 44.4° boundary (1 -11 5)/(-1 -1 1) (Σ21) in cubic conductors"], "method_of_the_energies": "Plane-wave PAW DFT in our DFT code, at 0 K, without vibrations or spin–orbit coupling. The periodic cell has 196 atoms, and two boundaries about 16 Å apart, which an inversion makes alike. r²SCAN relaxed its atoms (to 0.015 eV/Å, on a coarser mesh, and without the program's test for saddles) and its third vector. The energies are single points on a mesh of 22 k-points in the whole zone, in a single layer along the normal, with a Gaussian smearing of 0.15 eV extrapolated to none, and with the search for lower electronic states on. Those in PBEsol and RPBE are on r²SCAN's structures, scaled evenly to each method's own bulk volume. The plane waves fade out smoothly around 450 eV in r²SCAN, 450 eV in PBEsol and 450 eV in RPBE. The boundary's energy is the excess over the perfect crystal, on the same k-points in the plane, so that much of their error cancels.", "method_of_the_resistance": "Landauer transmission at zero bias between two semi-infinite perfect crystals, from plane-wave PAW DFT in our DFT code, in r²SCAN, PBEsol and LAK (the meta-GGA of Lebeda, Aschebrock and Kümmel), all on one structure. The junction's potential comes from a slab of 292 atoms, with about 15 Å or more of each crystal, k-points that span 38 Å or more, a Gaussian smearing of 0.1 eV and no search for lower electronic states. Each crystal's potential comes from a bulk run of its own. The plane waves fade out smoothly around 450 eV in r²SCAN, 360 eV in PBEsol and 570 eV in LAK. The conductance per area, G, is averaged over the electrons' energies at 300 K, with the atoms at rest, and is summed over 52 inequivalent k-points in r²SCAN, on a fixed mesh of 10×10. With G₁ and G₂ the perfect crystals' ballistic conductances, the specific resistance is 1/G − (1/G₁ + 1/G₂)/2, a formula that takes the arriving electrons' directions to be randomised. 1 fΩ m² is 10⁻¹⁵ Ω m². The junction is one boundary of the periodic cell, cut midway to the next on each side, and not relaxed again. The program's second, refined self-consistent run was left out.", "structure_found_by": "Learned potentials only proposed the structures. 2 independent searches, and one more from their best, made 3,309 trials on the learned NEP89 and PET-MAD-XS, many with annealing, that varied the grains' slide and the boundary's number of atoms. The learned PET-MAD ranked the best. r²SCAN relaxed 5 candidates, and this is the lowest that ended soundly, as the relaxation's mesh ranked them. No larger repeat was tried, and the search kept the boundary to a layer about 10 Å thick.", "tests": "These tests began from our usual meshes, which have a single layer of k-points along the normal. We tested one randomly drawn high-angle boundary in each of nine conductors, in r²SCAN. Grains about 1.7 times as thick changed the energy by at most 3%. Outside MoSi2, they changed the resistance by 4% in Cu and by under 2% in the rest. In six, 18 Å of each crystal in place of 11, and a finer sum over k-points, each changed the resistance by under 1%. MoSi2's changed by 7% with a longer slab and by 2% with a finer sum. Searches twice as long, from other seeds, changed the energy by at most 1.9% for eight boundaries in elemental metals and eight in compounds, but two of their resistances by 5 and 9%. For one boundary each in CoAl, RhAl, IrAl, NiSi and NiSi2, 22 Å of each crystal in place of 15 changed the resistance by at most 0.4%, though a crystal's potential had strayed by up to 0.5 eV. On 15 ordered grain boundaries in 11 conductors, 25 Å of each crystal in the slab changed the resistance by at most 0.5%. As a second code, SIESTA with TBtrans repeated 21 of our smaller general boundaries and faults in PBEsol, on the same structures and by the same formula. Of those, 9 had guests, and all were drawn at random. Our DFT code's whole resistance differed from SIESTA's by a median 0.9%, and by at most 19%.", "lab_check": "This method missed its lab check. As a share of what measured polycrystals show for each boundary crossed, which is itself uncertain by up to twofold, the median resistance of three to five clean general boundaries was about 110% in Al, 30% in Cu and 30% in Ni. Against less certain measurements it was about 110% in Ag, 50% in Au and 90% in Mo. In Zn the search gave too few boundaries to compare. Earlier studies by this method missed too, as real boundaries in bulk metals resisted more than the calculated ones. These energies haven't been compared with measurements.", "geometry": {"chosen": "At random, from the boundaries with unlike planes on the two sides that fit a small periodic cell, are turned by over 15° and lie over 10° from a symmetric one, leaving out those near Σ3 to Σ11. It stands for a general boundary, but isn't a draw from a real film's.", "lower grain": {"plane": "(1 -11 5)", "along_x": "[-1 -1 -2]"}, "upper grain": {"plane": "(-1 -1 1)", "along_x": "[-1 -1 -2]"}, "disorientation_deg": 44.4, "that_smallest_equivalent_rotation's_axis_from_the_boundary's_normal_deg": 90, "sigma": 21, "largest_strain_of_either_grain_in_the_plane_percent": 0.0, "r²SCAN_lattice_constants_A": [3.801, 3.801, 3.801]}, "energy_J_m2": {"r²SCAN": 1.48, "PBEsol": 1.64, "RPBE": 1.33}, "resistance": {"r²SCAN": {"specific_resistance_fOhm_m2": 0.437, "conductance_per_fOhm_m2": 1.144, "perfect_crystal's_ballistic_conductance_per_fOhm_m2": {"lower grain": 2.36, "upper grain": 2.22}, "percent_of_channels_reflected": {"lower grain": 51.6, "upper grain": 48.4}, "percent_that_must_reflect_for_want_of_a_channel_at_the_same_wavevector_of_this_cell": {"lower grain": 8.0, "upper grain": 1.0}, "change_in_the_resistance_on_every_other_k_point_percent": 0.7}, "PBEsol": {"specific_resistance_fOhm_m2": 0.443, "conductance_per_fOhm_m2": 1.133, "perfect_crystal's_ballistic_conductance_per_fOhm_m2": {"lower grain": 2.35, "upper grain": 2.21}, "percent_of_channels_reflected": {"lower grain": 51.8, "upper grain": 48.7}, "percent_that_must_reflect_for_want_of_a_channel_at_the_same_wavevector_of_this_cell": {"lower grain": 7.0, "upper grain": 1.0}, "change_in_the_resistance_on_every_other_k_point_percent": 0.1}, "LAK": {"specific_resistance_fOhm_m2": 0.427, "conductance_per_fOhm_m2": 1.161, "perfect_crystal's_ballistic_conductance_per_fOhm_m2": {"lower grain": 2.38, "upper grain": 2.23}, "percent_of_channels_reflected": {"lower grain": 51.1, "upper grain": 48.0}, "percent_that_must_reflect_for_want_of_a_channel_at_the_same_wavevector_of_this_cell": {"lower grain": 7.0, "upper grain": 1.0}, "change_in_the_resistance_on_every_other_k_point_percent": 1.4}}, "its_range_across_methods_as_percent_of_their_mean": 3.8, "resistivity_that_one_such_boundary_across_a_line_every_10_nm_would_add_uOhm_cm": {"r²SCAN": 4.37, "PBEsol": 4.43, "LAK": 4.27}, "resistance_over_that_of_a_wall_that_scatters_every_electron_at_random": {"r²SCAN": 1.0, "PBEsol": 1.0, "LAK": 0.98}, "copper_by_the_same_methods": {"of": "the same boundary", "specific_resistance_fOhm_m2": {"r²SCAN": 0.205, "PBEsol": 0.205, "LAK": 0.212}, "this_one's_over_that": {"r²SCAN": 2.1, "PBEsol": 2.2, "LAK": 2.0}}, "another_form_of_this_boundary": {"about": "In r²SCAN, the next form, as the relaxation's mesh ranked them.", "energy_J_m2": 1.6, "specific_resistance_fOhm_m2": 0.477}, "the_boundary": {"about": "In r²SCAN, against the perfect crystal with as many atoms. An atom is disturbed if its dozen or so nearest neighbours lie, as a root mean square, over 0.27 Å from their places on either side.", "repeat's_area_A2": 87.6, "excess_volume_A3_per_A2": 0.29, "disturbed_atoms_per_nm2": 34.3, "thickness_of_their_layer_A": 3.8, "change_in_pairs_within_3.24_A_per_nm2": {"Rh–Rh": -18.3}, "shortest_distances_A": {"Rh–Rh": {"here": 2.45, "in_the_bulk": 2.69}}, "roomiest_hole's_distance_to_its_atoms_A": {"here": 2.14, "in_the_bulk": 1.9}}, "structure": {"repeat_in_the_plane_A": [[9.3096, 0.0, 0.0], [2.3274, 9.4061, 0.0]], "lower_crystal": {"fills_the_heights_below_A": 0.0, "vectors_A": [[-4.6548, 0.0, 0.0], [2.3274, -9.4061, 0.0], [-1.5516, 3.4553, 0.3135]], "atoms_A": [["Rh", 9.697, 6.431, 0.157]]}, "atoms_between_A": [["Rh", 9.702, 6.43, 0.145], ["Rh", 5.047, 6.429, 0.145], ["Rh", 1.164, 0.477, 0.47], ["Rh", 5.819, 0.477, 0.47], ["Rh", 4.267, 3.937, 0.786], ["Rh", 8.922, 3.937, 0.786], ["Rh", 2.721, 7.393, 1.077], ["Rh", 7.376, 7.393, 1.077], ["Rh", 8.142, 1.442, 1.426], ["Rh", 3.487, 1.442, 1.426], ["Rh", 6.595, 4.909, 1.726], ["Rh", 1.94, 4.909, 1.726], ["Rh", 5.041, 8.35, 2.038], ["Rh", 9.696, 8.35, 2.038], ["Rh", 5.817, 2.393, 2.359], ["Rh", 1.162, 2.393, 2.359], ["Rh", 4.27, 5.861, 2.665], ["Rh", 8.925, 5.861, 2.665], ["Rh", 2.719, 9.302, 2.975], ["Rh", 7.374, 9.302, 2.975], ["Rh", 8.154, 3.368, 3.281], ["Rh", 3.5, 3.368, 3.28], ["Rh", 1.946, 6.845, 3.589], ["Rh", 6.601, 6.845, 3.589], ["Rh", 2.718, 0.861, 3.924], ["Rh", 7.372, 0.861, 3.924], ["Rh", 1.173, 4.315, 4.209], ["Rh", 5.828, 4.315, 4.209], ["Rh", 4.266, 7.789, 4.567], ["Rh", 8.921, 7.789, 4.567], ["Rh", 5.039, 1.791, 4.87], ["Rh", 9.694, 1.791, 4.87], ["Rh", 8.149, 5.286, 5.167], ["Rh", 3.494, 5.286, 5.167], ["Rh", 6.594, 8.76, 5.525], ["Rh", 11.249, 8.76, 5.525], ["Rh", 7.387, 2.767, 5.758], ["Rh", 2.731, 2.767, 5.758], ["Rh", 5.837, 6.261, 6.046], ["Rh", 10.492, 6.261, 6.046], ["Rh", 6.585, 0.309, 6.48], ["Rh", 1.929, 0.309, 6.48], ["Rh", 5.042, 3.7, 6.671], ["Rh", 9.697, 3.7, 6.672], ["Rh", 3.452, 7.269, 7.115], ["Rh", 8.107, 7.269, 7.115], ["Rh", 4.23, 1.234, 7.606], ["Rh", 8.885, 1.235, 7.611], ["Rh", 7.332, 4.695, 7.676], ["Rh", 2.677, 4.696, 7.676], ["Rh", 10.454, 8.103, 7.998], ["Rh", 5.799, 8.104, 7.998], ["Rh", 6.562, 2.289, 8.146], ["Rh", 1.91, 2.289, 8.146], ["Rh", 4.979, 5.595, 8.323], ["Rh", 9.634, 5.595, 8.323], ["Rh", 3.444, 8.034, 9.858], ["Rh", 8.099, 8.034, 9.859], ["Rh", 1.108, 3.936, 10.141], ["Rh", 5.763, 3.936, 10.141], ["Rh", 8.093, 2.664, 10.15], ["Rh", 3.413, 0.027, 10.149], ["Rh", 8.067, 0.026, 10.15], ["Rh", 3.438, 2.664, 10.152], ["Rh", 3.344, 5.359, 10.209], ["Rh", 7.998, 5.359, 10.209], ["Rh", 1.05, 1.27, 10.211], ["Rh", 5.706, 1.27, 10.211], ["Rh", 10.461, 6.801, 10.295], ["Rh", 5.806, 6.802, 10.295], ["Rh", 7.28, 9.351, 12.344], ["Rh", 2.625, 9.351, 12.344], ["Rh", 7.292, 3.998, 12.352], ["Rh", 2.637, 3.998, 12.353], ["Rh", 9.615, 2.658, 12.359], ["Rh", 4.96, 2.658, 12.359], ["Rh", 4.948, 8.058, 12.361], ["Rh", 9.602, 8.058, 12.361], ["Rh", 2.625, 1.319, 12.363], ["Rh", 7.28, 1.319, 12.363], ["Rh", 9.616, 5.353, 12.367], ["Rh", 4.961, 5.354, 12.368], ["Rh", 7.315, 6.699, 12.375], ["Rh", 2.66, 6.699, 12.375], ["Rh", 4.178, 9.389, 14.527], ["Rh", 8.833, 9.389, 14.527], ["Rh", 8.836, 4.001, 14.532], ["Rh", 4.182, 4.001, 14.532], ["Rh", 8.843, 1.314, 14.54], ["Rh", 4.188, 1.314, 14.54], ["Rh", 1.864, 5.354, 14.545], ["Rh", 6.519, 5.354, 14.545], ["Rh", 6.503, 8.04, 14.567], ["Rh", 11.158, 8.04, 14.567], ["Rh", 8.845, 6.697, 14.568], ["Rh", 4.191, 6.697, 14.568], ["Rh", 6.514, 2.662, 14.571], ["Rh", 1.859, 2.662, 14.571]], "upper_crystal": {"fills_the_heights_above_A": 15.648, "vectors_A": [[-2.3274, -1.3437, 0.0], [2.3274, -1.3437, 0.0], [1.5516, 0.0, 2.1943]], "atoms_A": [["Rh", 6.514, 2.666, 14.551]]}}, "run_times": ["r²SCAN relaxation of the bulk, in our DFT code (1 atoms): 8 s on 16 vCPUs (AMD EPYC).", "search for the boundary's low forms, on the learned potentials NEP89, PET-MAD-XS and PET-MAD, 3 runs: 1,853 to 1,922 s each on 32 vCPUs (AMD EPYC).", "r²SCAN relaxation of a form of the boundary, in our DFT code, 5 runs (184 to 196 atoms): 17 to 19 s each on one H100.", "r²SCAN single points of the grains' perfect crystals, in our DFT code, 2 runs (1 atoms): 7 to 14 s each on one H100.", "r²SCAN single point of the bicrystal, in our DFT code, 2 runs (188 to 196 atoms): 110 s each on one H100.", "PBEsol relaxation of the bulk, in our DFT code (1 atoms): 6 s on 16 vCPUs (AMD EPYC).", "PBEsol single point of the bicrystal, in our DFT code (196 atoms): 63 s on one H100.", "PBEsol single points of the grains' perfect crystals, in our DFT code (1 atoms): 13 s on one H100.", "RPBE relaxation of the bulk, in our DFT code (1 atoms): 6 s on 16 vCPUs (AMD EPYC).", "RPBE single point of the bicrystal, in our DFT code (196 atoms): 39 s on one H100.", "RPBE single points of the grains' perfect crystals, in our DFT code (1 atoms): 22 s on one H100.", "r²SCAN transmission in our DFT code, 2 runs (288 to 292 atoms): 203 to 214 s each on one H100.", "PBEsol transmission in our DFT code (292 atoms): 182 s on one H100.", "LAK transmission in our DFT code (292 atoms): 274 s on one H100."]}